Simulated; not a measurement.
{"formula": "Fr2NaVF6", "space_group": "C2/m", "property": "Bader charges", "method": {"name": "r²SCAN+U (U = 1 eV on V), with Bader's analysis of the density", "program": "our DFT code", "known_error": "In our tests on over 100 crystals, our DFT code's and VASP's mean charges of an element differed by 0.01 e in the median, and by about 0.3 e at most, in perchlorates, where our DFT code's match a calculation with all the electrons."}, "notes": ["A Bader charge is not an oxidation state: in a salt it's usually smaller, and in an alloy it also counts how the atoms share the space.", "Our own script averages the atoms' charges, and gives any maximum of the density on a bond between two like atoms of a non-metal or metalloid to those atoms.", "The values leave out spin–orbit coupling.", "The remaining notes are on the crystal's structure and ground state.", "Nearly all the compounds of Fr from which the hull is built are copies of like elements' compounds, so a missing competing phase is likelier than usual.", "In our tests on five chlorides and bromides, the gap in r²SCAN with a U was up to 1.5 eV too narrow. We have tested no fluoride, whose gap may be several eV too narrow.", "r²SCAN+U can choose the wrong magnetic order, or give one to a crystal that really has none.", "With a U, an order of the d orbitals can distort a crystal far more than it really does."], "caution": "The crystal's structure or ground state is in some doubt; see the notes after the results.", "structure": {"cell": {"a": 11.055, "b": 6.356, "c": 10.873, "beta": 109.95}, "sites": [["Fr", "4i", 0.127, 0, 0.3831], ["Fr", "4i", 0.2836, 0, 0.8469], ["Na", "4i", 0.4031, 0, 0.2093], ["V", "2a", 0, 0, 0], ["V", "2d", 0, 0.5, 0.5], ["F", "4i", 0.1831, 0, 0.109], ["F", "4i", 0.3984, 0, 0.6168], ["F", "8j", 0.0379, 0.2206, 0.8921], ["F", "8j", 0.1087, 0.2897, 0.6157]], "relaxed_in": "r²SCAN+U (U = 1 eV on V)", "starting_structure": "a guess, made by putting other elements into another crystal's structure, with its cell estimated from like compounds, by learned potentials and a fit to DFT's volumes"}, "values": {"mean_charges_e": {"Fr": 0.94, "Na": 0.91, "V": 2.1, "F": -0.81}, "mean_basin_volumes_Å3": {"Fr": 36.3, "Na": 8.2, "V": 7.7, "F": 15.2}}, "ground_state": {"method": "r²SCAN+U", "program": "our DFT code", "energy_above_hull_meV_per_atom": 0, "magnetic_order": "ferromagnetic", "kind_of_order_is_decided_in_this_method": false}, "notes_on_the_results": {"notes": ["The remaining notes are on the crystal's structure and ground state.", "The crystal's structure is within 0.1 Å of space group R-3m.", "The crystal's relaxation began in space group R-3m with 20 atoms in the primitive cell, and didn't keep that symmetry.", "The magnetic order is undecided, since the lowest states are too close to rank with confidence."]}, "run_times": {"this_property": ["Our DFT code, r²SCAN+U single point with Bader charges (20 atoms, 108 k-points, spin-polarised): 1.8 min on 16 vCPUs (Intel Xeon)."]}}